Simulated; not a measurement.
{"formula": "Ti2Ta4W", "space_group": "P-1", "property": "optical response and colour of a metal", "method": {"name": "r²SCAN", "program": "dft", "known_error": "In our tests on 21 metals, its reflectance near 633 nm missed the measured one by 4 percentage points in the median, but by 19 to 28 in copper, TiN and AuAl₂, and in an earlier test by 38 in VN."}, "notes": ["The spectrum is that of independent particles, without local fields or spin–orbit coupling. The free electrons' damping isn't calculated, but taken as 0.1 eV. The transitions between bands are smeared by 0.1 eV, and their lifetimes, which would smooth peaks and dips, are left out.", "A reflectance is a flat surface's at normal incidence, and the colour is that of its mirror reflection in daylight. They and ε are means over polarisations. The film is free-standing and has that mean ε, and the sunlight is AM1.5G. The sphere is far smaller than the wavelength, and a value for a range is a mean over photon energy.", "The lowest plasmon is taken as the first energy at which ε₁ rises through zero with an ε₂ under 2, or under 5 if that zero is sharp. The strongest peak of energy loss can lie far higher. Over 8 eV ε₁ often grazes zero, so the plasmon can be many eV wide, and another zero could have counted. Its energy hasn't been tested against measurement."], "values": {"unscreened_plasma_energy_of_free_electrons_eV": 4.55, "least_unscreened_plasma_energy_over_polarisations_eV": 4.33, "polarisation_of_plasmon_and_onset": "none, as they are those of the mean ε", "lowest_plasmon_eV": 21.21, "interband_onset_eV": null, "reflectance_percent": {"450 nm": 48, "550 nm": 48, "633 nm": 54, "650 nm": 56}, "permittivity_at_633_nm": {"ε1": -3.8, "ε2": 15}, "interband_ε2": {"0.5 eV": 151, "0.75 eV": 78, "1 eV": 43, "1.25 eV": 26, "1.5 eV": 19, "2 eV": 14, "3 eV": 15, "5 eV": 17}, "plasmonic_quality_−ε1/ε2_at_633_nm": 0.26, "colour_CIELAB": {"L*": 76, "a*": 4, "b*": 2, "C*": 4}, "sunlight_absorbed_by_an_opaque_piece_percent": 35, "daylight_through_a_10_nm_film_percent": 30, "width_of_hyperbolic_range_eV": 0.0, "absorption_of_a_small_sphere_in_water_um2_per_um3": {"400 to 700 nm": 16, "700 to 1350 nm": 4.4}, "mean_interband_ε2_from_800_to_2500_nm": 55}, "structure": {"cell": {"a": 2.839, "b": 7.073, "c": 7.111, "alpha": 118.28, "beta": 97.7, "gamma": 96.83}, "sites": [["Ti", "2i", 0.4929, 0.7257, 0.5836], ["Ta", "2i", 0.1284, 0.5741, 0.8542], ["Ta", "2i", 0.2599, 0.1386, 0.7168], ["W", "1a", 0, 0, 0]], "relaxed_in": "r²SCAN", "starting_structure": "a calculated one from the Alexandria database"}, "ground_state": {"method": "r²SCAN", "program": "dft", "energy_above_hull_meV_per_atom": 56, "magnetic_order": "none"}, "notes_on_the_results": {"notes": ["The free electrons' plasma energy is 4.55 eV (4.7 at 16° from a, 4.6 at 34° from b and 4.3 at 57° from b). The mean ε₁ first rises through zero at 2.23 eV, but with an ε₂ of 14 that is too damped to count as a plasmon. The lowest zero that is sharp, or has little loss, is the plasmon at 21.21 eV.", "Up to 8 eV, the mean ε₂ of the transitions between bands has a local peak of 17 at 4.8 eV. It is already over 1 at 0.3 eV, the lowest energy that is looked at, so no onset is given. A clear window, in which it stays under 1 just above the plasmon, is looked for only where the plasmon lies under 5 eV.", "At 633 nm, depending on the polarisation, the reflectance runs from 52 to 56%, a contrast of 3 points by the unrounded values.", "The absorption of a small sphere of it in water has no strong, clear peak between 0.5 and 5 eV, but rises to 32 μm² per μm³ by 5 eV. The sphere's plasmon needs ε₁ near −3.5 and a small ε₂.", "From 4.65 eV to 4.85 eV, ε₁ is negative for one polarisation and positive for another, and that is the widest of several such stretches. But to count as hyperbolic it has to be larger in size than ε₂ in both, and no such range is 0.05 eV wide. Within that stretch it comes nearest at 4.76 eV, where ε is −1.2 + 17i at 14° from c and 1.2 + 17i at 29° from a."]}, "run_times": {"this_property": ["r²SCAN single point with independent-particle optics (7 atoms, 540 k-points, 119 bands, k·p interpolation between the k-points): 63 s on 16 vCPUs (AMD EPYC)."]}}